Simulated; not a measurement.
{"film": "amorphous Zr₂Al₂O₇", "guest": "Hf", "charge": "+4", "method": "Plane-wave PAW DFT in our DFT code, at Γ, in fixed periodic cells with one added atom of the guest. Many starts were proposed by a learned potential, and r²SCAN found every structure here, with a cutoff of 330 eV, coarse grids and a held total spin. Energies are single points at those structures, with a free spin and the program's search for lower electronic states, in r²SCAN, r²SCAN+rVV10 and PBEsol at 570 eV, and in HSE06 and DD-PBE0 at 510 eV. (The cutoffs are smooth, and the program's warnings quote their upper ends, 10% higher.) Another method may prefer another site, spin or path than r²SCAN's. DD-PBE0 is PBE0 with 1/ε∞ of exact exchange, here 0.26. A full shell with a wide gap was tested for a magnetic state only in r²SCAN. There is no spin–orbit coupling, and no thermal or zero-point term. A cell's highest filled and lowest empty Kohn–Sham levels are given where they lie at the guest, shifted for its images, which can put them outside the gap.", "cells": "The film is modelled by 6 periodic cells, with no surface, which were chosen from 8 for a low energy and a wide gap. First the learned potential PET-MAD-S 1.6 quenched them from the melt at a median rate of about 60 K/ps, with springs to keep hot anions from pairing. r²SCAN, in an earlier build of our DFT code, then aged each by keeping whichever of over 100 local disturbances lowered it, and r²SCAN+rVV10 relaxed it to zero stress. This record uses 2 of them.", "check_against_measurements": "This film and charge haven't been checked. In the method's main check, which it missed, singly charged ions' barriers in SiO₂ and As₂Se₃ were about a quarter too low. Six looser comparisons were from 56% too low to 31% too high, and four disputed or doubtful measurements were missed by factors of 2 to 9.", "known_errors": "Cells' barriers scatter by a median 21% of their mean. A missed chain leaves a barrier too high, and a missed site too low. Searched twice as hard from another seed, 11 barriers under 2.8 eV moved by a mean of 7% (37% at worst). Higher ones are usually too high: 11 moved by a mean of 12% (39% at worst), mostly downwards. The RPA, at r²SCAN's structures, differed from 113 full shells' barriers by a mean of 4%, and VASP's r²SCAN from 14 barriers by 1%. In cells four times as large, 9 barriers at charge +1 moved by a mean of 1.4%, and 3 other saddles weren't found again. Real films have rarer and deeper traps, and other defects, than a few small cells do.", "film_alone": {"atoms_in_a_cell": {"Al": 20, "O": 70, "Zr": 20}, "density_g_per_cm3": 4.74, "r²SCAN_permittivity_at_Γ_as_a_median_of_three_cells": {"static": 15.85, "optical": 3.91}, "gap_at_Γ_eV": {"r²SCAN": 4.27, "r²SCAN+rVV10": 4.26, "PBEsol": 3.74, "HSE06": 5.4, "DD-PBE0": 6.26}}, "definitions": "A cell's barrier is the highest top on the lowest chain of hops found that takes the guest from its lowest site to a site at least 10 Å away, and counts from the lowest site. The search, in r²SCAN, pulled the guest from the low sites in many directions, ran elastic bands between some of them, converged the saddles that mattered, and relaxed to both sides of each. The other methods were run only at the first site and r²SCAN's one or two highest tops, so they can miss their own highest. It's that atom's own barrier, with no field and no other defect. The charge is the whole cell's, and the barrier has no correction for its images. The film's strain energy is that of its atoms as they stand, with the guest taken away, over the untouched film. Its lasting change compares the last site with the first, each emptied and relaxed. Two of the film's atoms count as bonded up to 0.33 Å over their covalent radii's sum, unless both are Si, Ge, B or P and they share two or more N, O or C neighbours. A bond is listed as broken or made only if their distance also changes by over 0.5 Å, and a metal's contacts with metals, Si or Ge aren't listed.", "this_charge's_mean_energy_over_the_stablest_at_mid-gap_eV": {"r²SCAN": 0.0, "HSE06": 0.0}, "methods_spread_percent_of_r²SCAN's": 12, "methods_agree_on_the_cells'_order": true, "rates": {"about": "log₁₀ of the rate a second of such a move, from each method's mean barrier, with an assumed prefactor of 10¹³ a second, no field, and the film and the charge unchanged. An error of 0.2 eV is 1.5 powers of ten at 400 °C.", "100 °C": {"r²SCAN": -64.4, "r²SCAN+rVV10": -64.0, "PBEsol": -56.0, "HSE06": -64.9, "DD-PBE0": -65.3, "r²SCAN's_slowest_and_fastest_cells": [-77.3, -51.4]}, "400 °C": {"r²SCAN": -29.9, "r²SCAN+rVV10": -29.7, "PBEsol": -25.3, "HSE06": -30.2, "DD-PBE0": -30.4, "r²SCAN's_slowest_and_fastest_cells": [-37.1, -22.7]}}, "by_cell": {"cell 1": {"search": "7 paths that a learned potential proposed, 270 pulls and 23 bands met 233 sites and 50 converged saddles, in 18,671 force calls, of which the last 1,496 gained little or nothing.", "barrier_eV": {"r²SCAN": 4.77, "r²SCAN+rVV10": 4.74, "PBEsol": 4.48, "HSE06": 4.98, "DD-PBE0": 4.99}, "r²SCAN": {"lowest_site": {"film's_bonds_changed": {"broken": {"Al–O": 6, "Zr–O": 12}, "made": {"Al–O": 11, "Zr–O": 10}}, "neighbours_Å": "O 2.02, O 2.07, O 2.09, O 2.13, O 2.15, O 2.18, O 2.78", "guest's_Bader_charge_e": 2.71, "cell's_moment_μB": 0, "film's_strain_energy_eV": 8.95, "atoms_within_3.6_Å_of_the_guest_xyz": "O 0.24 -0.43 1.96; O -1.49 -1.40 0.30; O 0.53 1.14 -1.68; O 2.08 -0.33 0.31; O -1.09 1.67 0.82; O 0.54 -1.41 -1.58; O -1.80 -0.31 -2.10; Al -0.17 -0.26 -2.88; Al -2.36 1.99 -0.34; Al -2.30 -1.85 -1.32; Zr -1.19 -1.91 2.36; Zr 2.47 -2.10 -0.86; O 2.05 2.62 0.76; Zr 2.06 -1.26 2.44; Al 3.21 1.15 0.50; Al -1.16 2.26 2.53"}, "highest_top": {"distance_from_the_lowest_site_Å": 3.9, "film's_bonds_changed_since_then": {"broken": {"Al–O": 7, "Zr–O": 7}, "made": {"Al–O": 3, "Zr–O": 6}}, "guest's_Bader_charge_e": 2.6, "cell's_moment_μB": 0, "film's_strain_energy_eV": 9.38}, "hops": [{"top_eV": 2.36, "next_site_eV": 1.3, "neighbours_there_Å": "O 2.08, O 2.09, O 2.12, O 2.15, O 2.17, O 2.25, O 2.36, O 2.58", "guest_moves_Å": 0.4, "film's_largest_move_Å": 1.8, "lesser_sites_passed": 2}, {"top_eV": 4.54, "next_site_eV": 2.76, "guest_moves_Å": 2.2, "film's_largest_move_Å": 1.1}, {"top_eV": 4.77, "next_site_eV": 2.69, "guest_moves_Å": 3.7, "film's_largest_move_Å": 1.3, "lesser_sites_passed": 5}, {"top_eV": 3.29, "top_is": "the highest point of a pull or a band, as no saddle converged", "neighbours_at_the_top_Å": "O 1.91, O 1.99, O 2.07, O 2.22, O 2.35, O 2.37, O 2.38, O 2.96", "next_site_eV": 1.38, "neighbours_there_Å": "O 2.06, O 2.08, O 2.10, O 2.11, O 2.14, O 2.15, O 2.38", "guest_moves_Å": 0.5, "film's_largest_move_Å": 1.3, "lesser_sites_passed": 1}, {"top_eV": 4.45, "neighbours_at_the_top_Å": "O 1.95, O 2.02, O 2.02, O 2.04, O 2.08, O 2.61", "next_site_eV": 1.6, "neighbours_there_Å": "O 1.95, O 2.12, O 2.14, O 2.15, O 2.19, O 2.27, O 2.45, O 2.95", "guest_moves_Å": 4.9, "film's_largest_move_Å": 1.5, "lesser_sites_passed": 5}, {"top_eV": 3.95, "neighbours_at_the_top_Å": "O 1.97, O 2.02, O 2.02, O 2.19, O 2.22, O 2.29, O 2.73", "next_site_eV": 3.81, "neighbours_there_Å": "O 1.96, O 2.01, O 2.02, O 2.16, O 2.16, O 2.22, O 2.99", "guest_moves_Å": 1.5, "film's_largest_move_Å": 1.4, "lesser_sites_passed": 1}], "film's_bonds_changed_at_the_end": {"broken": {"Al–O": 17, "Zr–O": 8}, "made": {"Al–O": 13, "Zr–O": 10}}, "lasting_change_in_the_film_eV": -0.99}}}, "doubts": ["Some of these results are doubtful; see the notes after them."], "notes_on_the_results": {"doubts": ["The search in cell 1 was still finding lower chains or sites near its end."]}, "run_times": ["further relaxations at one charge, in r²SCAN at the searches' cutoff, in our DFT code, 2 runs (111 atoms): 78 to 96 s each on one H100.", "a stretch of the search for hops, in r²SCAN at the searches' cutoff, in our DFT code, 7 runs (111 atoms): 315 to 995 s each on one H100.", "searches for saddles and their ends with a learned potential, and not DFT, 6 runs (111 atoms): 414 to 863 s each on one shared H100.", "saddles from proposed paths, in r²SCAN at the searches' cutoff, in our DFT code, 3 runs (111 atoms): 140 to 218 s each on one H100.", "bands that could complete a lower chain, in r²SCAN at the searches' cutoff, in our DFT code, 2 runs (111 atoms): 26 to 50 s each on one H100.", "single points in r²SCAN, with the search for lower states, in our DFT code, 9 runs (110 to 111 atoms): 154 to 691 s each on 8 vCPUs (AMD EPYC 9755).", "single points in r²SCAN, then r²SCAN+rVV10, then PBEsol, with the search for lower states, in our DFT code, 4 runs (111 atoms): 149 to 188 s each on 8 vCPUs (AMD EPYC 9755).", "single points in HSE06, then DD-PBE0, with the search for lower states, in our DFT code, 4 runs (111 atoms): 15 to 30 s each on one H100.", "relaxations of the film with the guest taken out, in r²SCAN at the searches' cutoff, in our DFT code, 3 runs (110 atoms): 287 to 475 s each on 4 vCPUs (AMD EPYC 9755)."]}